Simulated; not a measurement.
{"material": "amorphous Zr₇₀La₁₆Si₁₄ oxide", "family": "amorphous high-κ oxides", "design": {"base": "Zr", "second": "La", "second_percent": 16, "third": "Si", "third_percent": 14, "fourth": null, "fourth_percent": 0, "nitrogen": 0}, "nominal_atomic_percent": {"La": 5.48, "O": 65.75, "Si": 4.79, "Zr": 23.97}, "method": "One cell of this glass, which learned potentials quenched from the melt and DFT then relaxed. One cell's values scatter about the glass's. Springs kept the hot anions from pairing. So fast a quench leaves more disorder than a real glass has, and the composition may really crystallise or unmix. VASP then calculated the cells in r²SCAN+rVV10 at one k-point, without spin. A cell counts as relaxed if no force is over 0.15 eV/Å. A learned potential proposes how the ions follow a strain or a field, and directions in which it slides are pinned. That can leave one cell's modulus a fifth too high. The moduli are Voigt's averages, an upper bound. Neighbours are counted within 1.32 times the cation's usual distance to its three nearest anions, and their means are over the cations. The mean bond length averages each kind of bond's median. The formation energy is from the elements' crystals and molecules, whose runs had their own cutoff and k-meshes, with no correction. The electrons' responses are plain r²SCAN's. The spectrum is of independent electrons on a finer mesh, with the empty bands raised by HSE06's shift. Tauc's line is fitted where α is 30,000 to 200,000 per cm, and no gap is given where it ends well below the cells' lowest transitions. The index is at 633 nm, from ε∞ in a finite field, with that spectrum's dispersion.", "check_against_measurements": {"summary": "Against measurements on dense films and bulk glasses of oxides and oxynitrides, this method's mean error, and its root-mean-square error in a change, were: density 1% low and 5% (45 cases); Young's modulus 18% low and 21% (29 cases); index 1% high and 3% (34 cases); dielectric constant κ 3% low and 37% (76 cases); Tauc gap 13% low and 23% (31 cases, and 1 with no value). Over amorphous materials of all sorts, they were 1% high and 2% for 50 bond lengths, and 1% high and 13% for 53 coordination numbers. No formation energy or thermal conductivity was compared.", "properties": {"density": {"bar": "met", "least_change_taken_as_resolved": "12%"}, "Young's modulus": {"bar": "missed, with an error in a change of 21% (23% among films), against a bar of 11% and 64% for predicting no change", "least_change_taken_as_resolved": "26%"}, "refractive index": {"bar": "missed, with an error in a change of 4.1% among films, against a bar of 3.5% and 19% for predicting no change", "least_change_taken_as_resolved": "7%"}, "dielectric constant κ": {"bar": "missed, with an error in a change of 37% (45% among films), against a bar of 15% and 90% for predicting no change", "least_change_taken_as_resolved": "57%"}, "Tauc gap": {"bar": "missed, with an error in a change of 23%, against a bar of 9% and 39% for predicting no change", "least_change_taken_as_resolved": "26%"}, "mean bond length": {"bar": "missed, with an error in a change of 2.7% among films, against a bar of 2% and 22% for predicting no change", "least_change_taken_as_resolved": "4%"}, "mean coordination number": {"bar": "missed, with an error in a change of 13% (15% among films), against a bar of 10% and 69% for predicting no change", "least_change_taken_as_resolved": "17%"}}}, "known_limit": "In the comparison with measurements, five of nine films with much La or Zr had a calculated κ of 1.6 to 1.8 times the measured one, though two of LaLuO₃ had a third too little. So a rise in κ that comes from adding either may not be real.", "atoms_in_the_cell": {"La": 6, "O": 67, "Si": 5, "Zr": 24}, "density_g_per_cm3": 5.155, "youngs_modulus_gpa": 96.758, "mean_coordination": 6.029, "mean_bond_length_angstrom": 2.142, "formation_energy_ev_per_atom": -3.596, "bulk_modulus_gpa": 84.293, "shear_modulus_gpa": 36.967, "failures": [], "structure_from_the_learned_potential": {"cubic_cell_side_angstrom": 11.114, "positions_angstrom": {"La": [[8.196, 6.621, 5.627], [6.433, 7.761, 9.14], [5.021, 3.454, 0.106], [4.081, 10.43, 0.082], [4.518, 4.8, 7.794], [1.06, 3.725, 10.55]], "O": [[2.186, 6.611, 10.325], [1.353, 3.05, 6.018], [4.79, 1.445, 1.638], [10.118, 8.033, 4.425], [2.794, 3.044, 0.776], [5.89, 8.612, 6.709], [5.96, 0.588, 7.065], [7.065, 4.727, 4.8], [10.848, 2.831, 1.438], [8.612, 8.825, 9.828], [6.602, 5.805, 7.763], [6.194, 2.601, 3.676], [10.15, 3.109, 4.316], [8.161, 10.185, 2.313], [2.281, 8.074, 4.817], [3.093, 9.344, 2.074], [1.172, 7.95, 2.229], [3.27, 1.246, 7.276], [10.272, 2.142, 6.826], [1.999, 0.299, 1.391], [3.775, 1.009, 4.736], [1.658, 5.569, 6.334], [7.051, 8.065, 0.9], [0.63, 4.918, 8.553], [3.071, 3.191, 9.058], [4.343, 8.19, 10.45], [9.136, 4.802, 7.536], [7.726, 8.904, 4.531], [11.041, 7.485, 9.521], [10.298, 5.516, 5.311], [1.457, 0.143, 5.569], [8.425, 8.482, 7.086], [8.232, 2.27, 8.48], [8.623, 3.777, 10.779], [0.473, 5.364, 1.03], [6.051, 3.315, 9.047], [4.462, 3.544, 5.81], [1.459, 5.57, 3.658], [7.507, 6.016, 10.306], [9.032, 4.801, 2.635], [9.633, 11.041, 0.158], [0.309, 10.27, 2.841], [9.723, 0.195, 4.89], [11.018, 10.401, 8.585], [1.447, 2.725, 3.572], [4.774, 8.419, 3.883], [4.6, 5.599, 10.104], [6.406, 0.071, 4.403], [6.373, 10.216, 9.742], [6.324, 4.599, 1.656], [5.878, 10.214, 1.523], [4.065, 6.016, 4.517], [7.266, 1.096, 0.007], [8.307, 1.926, 2.348], [0.978, 9.414, 0.265], [6.828, 6.681, 3.071], [0.268, 7.764, 7.004], [3.566, 9.946, 6.382], [2.233, 0.662, 9.686], [7.799, 2.222, 5.819], [9.567, 7.236, 1.176], [3.459, 7.073, 7.593], [3.802, 6.468, 1.365], [10.802, 1.932, 10.111], [8.438, 0.061, 7.393], [4.644, 1.206, 9.635], [3.828, 3.714, 3.176]], "Si": [[8.737, 1.644, 7.054], [1.496, 9.761, 1.833], [2.988, 0.266, 5.985], [3.242, 1.602, 8.849], [3.738, 6.744, 10.863]], "Zr": [[2.616, 4.19, 4.786], [9.227, 2.058, 0.405], [7.839, 9.975, 0.178], [10.958, 4.272, 6.788], [9.969, 8.782, 8.34], [3.062, 7.442, 2.991], [5.547, 1.822, 5.473], [9.672, 9.818, 3.651], [0.255, 7.286, 0.466], [6.594, 1.031, 9.028], [8.224, 3.294, 3.902], [11.025, 4.314, 2.714], [6.506, 8.68, 2.865], [0.188, 1.553, 5.051], [7.169, 10.048, 6.154], [2.9, 1.905, 2.332], [0.36, 0.048, 10.29], [4.058, 8.131, 5.912], [0.581, 7.022, 5.051], [6.575, 0.83, 2.476], [5.524, 4.88, 3.504], [7.819, 4.443, 8.983], [7.866, 6.114, 1.204], [1.479, 6.713, 8.257]]}}, "structure_relaxed_by_dft": {"cubic_cell_side_angstrom": 11.091, "positions_angstrom": {"La": [[8.18, 6.606, 5.617], [6.395, 7.739, 9.131], [5.01, 3.451, 0.103], [4.064, 10.417, 0.074], [4.516, 4.784, 7.77], [1.035, 3.724, 10.522]], "O": [[2.174, 6.56, 10.312], [1.368, 3.031, 6.002], [4.772, 1.439, 1.623], [10.089, 8.028, 4.417], [2.787, 3.048, 0.759], [5.885, 8.557, 6.682], [5.959, 0.58, 7.057], [7.053, 4.71, 4.805], [10.824, 2.821, 1.447], [8.588, 8.788, 9.806], [6.595, 5.781, 7.731], [6.179, 2.6, 3.659], [10.134, 3.106, 4.323], [8.125, 10.177, 2.304], [2.28, 8.064, 4.817], [3.094, 9.319, 2.072], [1.153, 7.951, 2.252], [3.277, 1.25, 7.252], [10.267, 2.126, 6.799], [1.999, 0.299, 1.377], [3.756, 0.995, 4.716], [1.648, 5.554, 6.318], [7.031, 8.041, 0.897], [0.603, 4.901, 8.527], [3.062, 3.212, 9.028], [4.307, 8.184, 10.439], [9.118, 4.794, 7.49], [7.706, 8.889, 4.514], [11.021, 7.484, 9.506], [10.284, 5.493, 5.244], [1.441, 0.115, 5.595], [8.389, 8.466, 7.072], [8.228, 2.265, 8.458], [8.632, 3.793, 10.758], [0.448, 5.361, 1.032], [6.05, 3.297, 9.026], [4.464, 3.54, 5.773], [1.479, 5.576, 3.638], [7.514, 6.012, 10.277], [9.011, 4.797, 2.634], [9.603, 11.018, 0.173], [0.324, 10.28, 2.865], [9.687, 0.208, 4.872], [11.01, 10.378, 8.581], [1.442, 2.723, 3.561], [4.756, 8.397, 3.878], [4.621, 5.602, 10.079], [6.39, 0.071, 4.386], [6.36, 10.2, 9.724], [6.324, 4.569, 1.65], [5.852, 10.185, 1.512], [4.065, 6.008, 4.541], [7.234, 1.124, 0.02], [8.307, 1.912, 2.354], [0.98, 9.393, 0.274], [6.796, 6.656, 3.067], [0.237, 7.732, 6.987], [3.582, 9.915, 6.386], [2.213, 0.688, 9.658], [7.784, 2.205, 5.806], [9.541, 7.255, 1.205], [3.457, 7.038, 7.601], [3.801, 6.441, 1.371], [10.762, 1.931, 10.09], [8.447, 0.043, 7.372], [4.629, 1.212, 9.61], [3.816, 3.716, 3.156]], "Si": [[8.735, 1.629, 7.034], [1.496, 9.75, 1.845], [2.983, 0.248, 5.977], [3.232, 1.617, 8.823], [3.725, 6.721, 10.845]], "Zr": [[2.62, 4.186, 4.785], [9.2, 2.057, 0.408], [7.817, 9.938, 0.174], [10.934, 4.255, 6.741], [9.943, 8.774, 8.313], [3.05, 7.424, 2.988], [5.543, 1.799, 5.452], [9.64, 9.806, 3.637], [0.244, 7.285, 0.471], [6.582, 1.042, 9.016], [8.213, 3.287, 3.896], [11.009, 4.313, 2.721], [6.477, 8.666, 2.859], [0.204, 1.532, 5.016], [7.153, 10.014, 6.146], [2.896, 1.917, 2.323], [0.36, 0.052, 10.286], [4.055, 8.083, 5.907], [0.573, 7.022, 5.028], [6.563, 0.831, 2.454], [5.515, 4.869, 3.506], [7.811, 4.444, 8.952], [7.85, 6.087, 1.208], [1.466, 6.687, 8.243]]}}, "run_times": ["melt and quench on the learned potential PET-MAD-S 1.6 (with VASP's single points, to correct its pressure), 6 runs (97 to 102 atoms): 3,430 to 7,962 s each on 4 vCPUs (AMD EPYC, Intel Xeon).", "r²SCAN+rVV10 relaxation in VASP, 6 runs (97 to 102 atoms): 520 to 1,988 s each on 16 vCPUs (AMD EPYC).", "r²SCAN response to a field in VASP, 4 runs (97 to 102 atoms): 1,575 to 3,251 s each on 16 vCPUs (AMD EPYC, Intel Xeon).", "r²SCAN+rVV10 force constants in VASP, 4 runs (97 to 102 atoms): 461 to 639 s each on 16 vCPUs (AMD EPYC, Intel Xeon).", "r²SCAN+rVV10 elastic constants in VASP, 6 runs (97 to 102 atoms): 1,227 to 1,945 s each on 16 vCPUs (AMD EPYC, Intel Xeon).", "HSE06 levels in VASP, 4 runs (97 to 102 atoms): 231 to 434 s each on 16 vCPUs (AMD EPYC, Intel Xeon).", "r²SCAN optical spectrum in VASP, 4 runs (97 to 102 atoms): 637 to 1,715 s each on 16 vCPUs (AMD EPYC, Intel Xeon).", "r²SCAN response to a field in VASP (again, by damped steps, as the Born charges had missed their sum rule) (102 atoms): 1,897 s on 16 vCPUs (Intel Xeon)."]}